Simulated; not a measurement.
{"formula": "Ho2(C2O4)(HPO3)2·4H2O", "space_group": "P-1", "property": "band gap", "method": {"name": "HSE06, without phonons or spin–orbit coupling", "program": "our DFT code"}, "notes": ["Real 4f levels can lie within the gap, and absorb light below it.", "Coordinates of k are in the reciprocal axes of the conventional cell.", "The remaining notes are on the crystal's structure and ground state.", "Ho is calculated as trivalent, with its 4f electrons held in the core, so their moment and levels are left out. Its PAW file is pslibrary's, regenerated with an added f projector that was set by agreement with VASP."], "structure": {"cell": {"a": 6.418, "b": 6.822, "c": 7.514, "alpha": 110.7, "beta": 94.67, "gamma": 90.93}, "sites": [["Ho", "2i", 0.1234, 0.2214, 0.4339], ["H", "2i", 0.1663, 0.5163, 0.8183], ["H", "2i", 0.276, 0.3213, 0.8533], ["H", "2i", 0.3906, 0.7097, 0.2963], ["H", "2i", 0.5473, 0.1527, 0.932], ["H", "2i", 0.5426, 0.7629, 0.8721], ["C", "2i", 0.065, 0.9078, 0.0011], ["P", "2i", 0.3323, 0.747, 0.4797], ["O", "2i", 0.06, 0.7558, 0.8456], ["O", "2i", 0.1653, 0.9236, 0.1553], ["O", "2i", 0.1797, 0.5679, 0.4702], ["O", "2i", 0.1991, 0.9425, 0.5372], ["O", "2i", 0.2005, 0.3693, 0.7584], ["O", "2i", 0.4241, 0.2126, 0.993], ["O", "2i", 0.4685, 0.2296, 0.3898]], "relaxed_in": "r²SCAN", "starting_structure": "a measured one from the Crystallography Open Database"}, "values": {"band_gap_eV": 5.62, "gap_type": "indirect", "valence_top_at": "zone-boundary point k = (0.5, −0.5, 0)", "conduction_bottom_at": "zone-boundary point k = (0, 0.5, −0.5)", "least_direct_gap_eV": 5.66, "least_direct_gap_at": "Γ"}, "ground_state": {"method": "r²SCAN", "program": "our DFT code", "energy_above_hull_meV_per_atom": 113, "band_gap_eV": 4.28, "magnetic_order_without_4f_moments": "none"}, "notes_on_the_results": {"on_the_method": {"known_error": "In our tests on crystals other than halides to which it gave 4 to 6 eV, HSE06 missed 14 measured band gaps by 0.4 eV on average, nearly always too narrow, and 28 edges of absorption by as much, either way."}}, "run_times": {"this_property": ["Our DFT code, HSE06 single point with band energies (30 atoms, 18 k-points, bands at 6 k-points): 2.3 min on 16 vCPUs (AMD EPYC)."]}}